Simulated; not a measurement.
{"formula": "Ni3Ir2Cu", "space_group": "Fddd", "property": "electric field gradients and quadrupole couplings", "method": {"name": "r²SCAN", "program": "our DFT code", "known_error": "These runs use our DFT code's usual PAW data, as the ground state did."}, "notes": ["The gradients are for atoms at rest. Vzz is the tensor's principal value of largest size. A coupling is the size of eQVzz/h, for the isotope's tabulated quadrupole moment Q (Stone, IAEA, INDC(NDS)-0833, 2021). A site's number counts its element's sites in the structure's order.", "Spin–orbit coupling is left out, which can move the gradients at and beside Ir. In our tests it moved some heavy elements' by next to nothing, and Bi's in Bi₂Se₃ by over half.", "The gradients are those of the magnetic state, whose order, uneven filling of the orbitals or slight distortion can give a site a gradient or an asymmetry that the structure's symmetry forbids. Where it makes a site's atoms differ, the largest is given. An NQR line leaves out the hyperfine field of that order, which would split it.", "The remaining notes are on the crystal's structure and ground state.", "r²SCAN can give a metal moments that are too large, or that the real one lacks, and can choose the wrong order."], "caution": "Some of these results are doubtful; see the notes after them.", "structure": {"origin_choice": 2, "cell": {"a": 5.138, "b": 7.356, "c": 15.329}, "sites": [["Ni", "8a", 0.125, 0.125, 0.125], ["Ni", "16g", 0.125, 0.125, 0.4573], ["Ir", "16g", 0.125, 0.125, 0.2898], ["Cu", "8b", 0.125, 0.125, 0.625]], "relaxed_in": "r²SCAN", "starting_structure": "a calculated one from the Alexandria database"}, "values": {"sites": {"Ni1": {"Vzz_1e21_V_per_m2": 1.72, "asymmetry": 0.92, "isotope": "61Ni", "quadrupole_coupling_size_MHz": 6.73, "highest_NQR_line_MHz": 3.81}, "Ni2": {"Vzz_1e21_V_per_m2": 2.7, "asymmetry": 0.63, "isotope": "61Ni", "quadrupole_coupling_size_MHz": 10.6, "highest_NQR_line_MHz": 5.63}, "Ir": {"Vzz_1e21_V_per_m2": 1.08, "asymmetry": 0.91, "Vzz_axis": "along c (towards a neighbouring Ni)", "isotope": "191Ir", "quadrupole_coupling_size_MHz": 21.3, "highest_NQR_line_MHz": 12.0}, "Cu": {"Vzz_1e21_V_per_m2": 0.81, "asymmetry": 0.73, "isotope": "63Cu", "quadrupole_coupling_size_MHz": 4.29, "highest_NQR_line_MHz": 2.33}}}, "ground_state": {"method": "r²SCAN", "program": "our DFT code", "energy_above_hull_meV_per_atom": 56, "magnetic_order": "ferromagnetic"}, "notes_on_the_results": {"notes": ["At Ir, a coarser mesh of k-points changes the gradient by 13%.", "By Löwdin's projections in our DFT code, Ir's d orbitals hold 8.03 electrons, and dxy + dx²−y² − (dxz + dyz)/2 − dz² is 0.00, with z along the axis of Vzz. These counts move charge from anions to cations, so they compare only between sites with like neighbours, and to about 0.03 electron. A positive imbalance makes Vzz more positive, but uneven p orbitals, which aren't counted, often outweigh it.", "The gradient at Ir is less sure than the known error says.", "The gradient at Ni1 and Ni2 is less sure than the known error says. In our repeats of gradients over 0.3 × 10²¹ V/m² that passed our other checks, our DFT code's and VASP's sizes differed by over a quarter at 17 of 48 sites of Ni, against 4% of the sites of most other elements.", "At Ni1, Ni2 and Cu, a coarser mesh of k-points may change the gradient by up to a quarter, or by 0.04 × 10²¹ V/m² where it is small.", "Where the asymmetry is near 1, Vzz's sign and axis say little."]}, "run_times": {"this_property": ["Our DFT code, r²SCAN single point with electric field gradients (12 atoms, 1,296 k-points, spin-polarised): 2.6 min on 16 vCPUs (Intel Xeon).", "Our DFT code, r²SCAN single point with electric field gradients on a coarser k-mesh as a check (12 atoms, 720 k-points, spin-polarised): 77 s on 16 vCPUs (Intel Xeon).", "Our DFT code, r²SCAN single point (12 atoms, 720 k-points, spin-polarised): 2.0 min on 16 vCPUs (Intel Xeon).", "Together these used 95 vCPU-minutes."]}}